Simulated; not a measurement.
{"formula": "CaLa6Y", "space_group": "P4/mmm", "property": "magnetic ground state among collinear orders", "method": {"name": "r²SCAN", "program": "dft", "known_error": "On metals with no moment on V to Ni or in an f shell in our tests, it told rightly whether a magnet has a net moment or is an antiferromagnet in 4 of 7, gave moments to 7 of 18 that have no magnetic order, and made weak magnets' moments several times too large. Its competing phases and elements may have used any of our builds. Put on one zero, their energies agreed within 0.13 meV per atom in nine of ten, but about one magnetic run in fifty ended in another state."}, "notes": ["The moments are spins alone, and a site's is that within a sphere whose radius is about 0.4 of its atom's shortest bond.", "A label such as La1 counts that element's sites, in the structure's order.", "r²SCAN can give a metal moments that are too large, or that the real one lacks, and can choose the wrong order."], "caution": "Some of these results are doubtful; see the notes after them.", "structure": {"cell": {"a": 5.342, "c": 10.894}, "sites": [["Ca", "1a", 0, 0, 0], ["La", "1c", 0.5, 0.5, 0], ["La", "1d", 0.5, 0.5, 0.5], ["La", "4i", 0, 0.5, 0.2593], ["Y", "1b", 0, 0, 0.5]], "relaxed_in": "r²SCAN", "starting_structure": "a calculated one from the Alexandria database"}, "values": {"magnetic_order": "antiferromagnetic", "kind_of_order_is_decided_in_this_method": true, "net_moment_μB_per_formula_unit": 0.0, "site_moments_μB": {"La1": [0.75, -0.75]}, "list_of_orders": [{"order": "the ground state's order (spins opposed in all of the La1–La1 pairs at 5.31 Å)", "energy_meV_per_magnetic_atom": -263}, {"order": "another order", "energy_meV_per_magnetic_atom": -129}, {"order": "spins opposed in all of the La1–La1 pairs at 5.31 Å, all of the La2–La2 pairs at 5.31 Å and none of the La1–La2 pairs at 5.33 Å (0.5 μB on La)", "energy_meV_per_magnetic_atom": -55}, {"order": "spins opposed in none of the La1–La1 pairs at 5.31 Å, none of the La2–La2 pairs at 5.31 Å and all of the La1–La2 pairs at 5.33 Å (0.3 μB on La and 0.2 μB on Y)", "energy_meV_per_magnetic_atom": 0}]}, "ground_state": {"method": "r²SCAN", "program": "dft", "energy_above_hull_meV_per_atom": 12}, "notes_on_the_results": {"notes": ["By their coarse meshes of k-points, the list's energies can be several meV off.", "Spins are opposed in all of the La1–La1 pairs at 5.34 Å and in none at 7.55 Å. The spins form alternating (111) layers, 3.6 Å apart.", "This is the lowest state found from 13 collinear starts. The list's distances and energies, per magnetic atom, are from rougher runs with fewer k-points, on the structure relaxed from parallel spins. With the two compared states relaxed and with the full k-points, this state lies 297 meV per magnetic atom below the state that parallel spins led to. Some spins of a parallel start turned over by themselves, so there is no relaxed parallel state to compare with. The list leaves out the state without moments, which lies at +19.1. The atoms that count as magnetic here are 1/6 of the La."]}}